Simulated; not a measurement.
{"formula": "Hf3ZrCo2", "space_group": "Fmm2", "property": "Bader charges", "method": {"name": "r²SCAN, with Bader's analysis of the density", "program": "our DFT code", "known_error": "In our tests on over 100 crystals, our DFT code's and VASP's mean charges of an element differed by 0.01 e in the median, and by about 0.3 e at most, in perchlorates, where our DFT code's match a calculation with all the electrons."}, "notes": ["A Bader charge is not an oxidation state: in a salt it's usually smaller, and in an alloy it also counts how the atoms share the space.", "Our own script averages the atoms' charges, and gives any maximum of the density on a bond between two like atoms of a non-metal or metalloid to those atoms.", "Electrons between the atoms, as in an electride, count as an atom's unless the density has a maximum there.", "The values leave out spin–orbit coupling.", "The remaining notes are on the crystal's structure and ground state.", "r²SCAN puts the magnetic metals Cr, Fe and Co too low in energy beside many of their compounds, so one that has been made can seem unstable, most of all where that element is among its competing phases.", "r²SCAN can give a metal moments that are too large, or that the real one lacks, and can choose the wrong order."], "structure": {"cell": {"a": 5.549, "b": 8.88, "c": 8.816}, "sites": [["Hf", "4a", 0, 0, 0], ["Hf", "8c", 0, 0.1761, 0.3245], ["Zr", "4a", 0, 0, 0.6495], ["Co", "8b", 0.25, 0.25, 0.0736]], "relaxed_in": "r²SCAN", "starting_structure": "a calculated one from the Open Quantum Materials Database"}, "values": {"mean_charges_e": {"Hf": 0.89, "Zr": 1.02, "Co": -1.84}, "mean_basin_volumes_Å3": {"Hf": 17.8, "Zr": 16.7, "Co": 19.3}}, "ground_state": {"method": "r²SCAN", "program": "our DFT code", "energy_above_hull_meV_per_atom": 84, "magnetic_order": "antiferromagnetic"}, "notes_on_the_results": {"notes": ["The remaining notes are on the crystal's structure and ground state.", "Another structure of this formula, one from Alexandria in space group Pmc2_1, lies 15 meV per atom below the crystal."]}, "run_times": {"this_property": ["Our DFT code, r²SCAN single point with Bader charges (12 atoms, 384 k-points, spin-polarised): 77 s on 16 vCPUs (AMD EPYC)."]}}